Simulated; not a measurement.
{"subject": "Diffusion of one Mo adatom on W(110) with Ge in a quarter of its top layer", "series": ["Adatoms on W(110) with Ge in a quarter of its top layer, in which the adatom changes", "Mo adatoms on W(110), with a solute in a quarter of its top layer, in which the solute changes"], "substrate": "The cell has W₆₀Ge₄ and one adatom, in 10.95 × 10.95 Å at 109°, and is 22.2 Å high. It was cut from the bcc crystal (a = 3.162 Å in r²SCAN+rVV10), with close-packed rows along x, and its lowest 32 atoms are held. The added element's arrangement is a chosen model, p(2×2), and wasn't compared with others, such as mixed, clustered or misfitted ones. The clean slab was relaxed in each semilocal method, also from one random shake, which found nothing lower by over 0.02 eV. No other reconstruction was tried, whatever the real face does.", "method": {"r²SCAN+rVV10": "Plane-wave PAW in the DFT code, with a cutoff of 450 eV (the middle of a smooth one), 3 × 3 k-points centred on Γ, Gaussian smearing of 0.15 eV extrapolated to zero, and a dipole correction. Spin is collinear, with a free moment. Each site and saddle is converged to 0.03 eV/Å on DFT's own forces, and each saddle's DFT curvature along its path is negative or nearly zero, unless a doubt says otherwise. Forces had an SCF tolerance of 1e-6 eV an atom, which is looser than the default. Each energy had the default, and the program's search for lower electronic states.", "PBEsol": "Converged in the same way at its own lattice constant (-0.2%), with a cutoff of 420 eV. Its points began at r²SCAN+rVV10's, and it had no search of its own for other sites or paths.", "RPBE": "Converged in the same way at its own lattice constant (+1.1%), with a cutoff of 420 eV. Its points began at r²SCAN+rVV10's, and it had no search of its own for other sites or paths.", "search": "The learned potential PET-MAD-S v1.6.0 and then PET-OMat-S v1.0.0, corrected to this case's 39 r²SCAN+rVV10 points, proposed the structures. From 14 unlike places it found 2 sites and traced 4 paths between sites, and 5 exchanges with one surface atom, of which DFT followed the lowest if it came within about 0.6 eV of the hops. Every energy here is DFT's, but which sites a saddle joins, and the stability of each point in other directions, rest on that corrected potential.", "left_out": "The energies have no zero-point or thermal part, and no spin–orbit coupling. The cell is neutral, and the surface has no defects but those named."}, "known_errors": ["No measurement on a strained, capped, alloyed or partly covered metal was compared. Against 87 measured barriers on flat faces, mostly of metals, r²SCAN+rVV10's median error is 26% (0.08 eV), more often too high than too low, which misses our mark of 20%. Between cases that share an adatom or a substrate and differ by over 0.1 eV, it has the right order in 169 of 186 pairs, with a mean error of 47% of the mean difference. The measurements have errors too, and those of different laboratories sometimes differ severalfold. On the 67 that all three have, the median errors are 25% in r²SCAN+rVV10, 26% in PBEsol and 19% in RPBE.", "Against 26 measured adsorption energies of metal atoms, nearly all on metals, r²SCAN+rVV10's median error is 26% (0.53 eV; always guessing the measured median gives 15%), and it binds too strongly in 21. That misses our mark of 10%.", "A harder search from other starts, begun on another potential, was made for 24 random cases of this sort. It changed none of 31 barriers by over 0.03 eV, and 2 more had a value in only one of the searches. Rearranged structures are only met by chance, and it met one over 0.1 eV below the usual search's lowest in 1 of those cases. In one its lowest site was 1.6 eV (20%) higher.", "In 15 random cases on flat metals, two more layers with a finer k-mesh and more vacuum changed barriers by a mean of 0.01 eV (2% of their mean size) and at most 0.03 eV, and adsorption energies by a mean of 0.04 eV (1% or less of their mean size) and at most 0.14 eV. In 1 case the larger cell gave no barrier. In one more the two cells' lowest sites were unlike structures, 2.8 eV apart.", "In 11 random cases on flat metals, a wider cell changed barriers by a mean of 0.01 eV (3% of their mean size) and at most 0.07 eV, and adsorption energies by a mean of 0.04 eV (1% of their mean size) and at most 0.11 eV. In one more the two cells' lowest sites were unlike structures, 1.1 eV apart."], "meanings": "An adsorption energy is from the clean slab and the free atom, and is negative where the atom binds. A barrier for hopping is the highest saddle on the lowest route that was found from the adatom's lowest site to a copy of it, less that site's energy. A structure counts as rearranged, and not as a site, if an atom of the slab has left its place, or if the adatom lies over 2 Å below where it would touch the slab from above (by covalent radii). In an exchange the adatom takes a surface atom's place, and that atom becomes the adatom. Its barrier also counts from the lowest site.", "doubts": ["Some of these results are doubtful; see the notes after them."], "energies_eV": {"barrier for hopping, in the easiest direction": {"r²SCAN+rVV10": 0.885, "PBEsol": 0.895, "RPBE": 0.871}, "barrier for exchange with a surface atom": {"r²SCAN+rVV10": 0.301}, "adsorption energy": {"r²SCAN+rVV10": -4.331, "PBEsol": -5.406, "RPBE": -4.222}, "energy after an exchange, from the adatom's lowest site": {"r²SCAN+rVV10": -2.024}, "adsorption energy in the rearranged structure": {"r²SCAN+rVV10": -6.533}}, "not_found": ["The barrier for exchange with a surface atom isn't given in PBEsol and RPBE. Its saddle lies 0.30 and 0.32 eV above the lowest site, but it begins at another site, and in PBEsol the lowest way to there that was traced takes about 0.85 eV."], "agreement_between_methods": ["The barrier for hopping spans 0.024 eV among these 3 methods, or 3% of their mean size.", "The adsorption energy spans 1.184 eV among these 3 methods, or 25% of their mean size.", "They agree on the sign of each energy that more than one of them gives."], "rates_per_second": {"about": "At 25, 100, 250 and 400 °C, for crossing one copy of that saddle from the site that its barrier counts from, by transition-state theory with no tunnelling or recrossing. The prefactors haven't been checked against measurements, and an error of 0.1 eV in a barrier changes a rate 49-fold at 25 °C and 5.6-fold at 400 °C.", "hopping, in the easiest direction": {"prefactor": "6.2e12, 7.8e12, 1.1e13, 1.4e13 (assumed to be kT/h, so these rates may be tenfold off or more)", "r²SCAN+rVV10": "6.8e-3, 8.7e0, 3.2e4, 3.3e6", "PBEsol": "4.6e-3, 6.4e0, 2.6e4, 2.8e6", "RPBE": "1.2e-2, 1.3e1, 4.4e4, 4.2e6", "fastest_over_slowest": "2.5, 2.1, 1.7, 1.5"}, "exchange with a surface atom": {"prefactor": "6.2e12, 7.8e12, 1.1e13, 1.4e13 (assumed to be kT/h, so these rates may be tenfold off or more)", "r²SCAN+rVV10": "5.1e7, 6.7e8, 1.4e10, 7.8e10"}}, "routes_in_r²SCAN+rVV10": {"barrier for hopping, in the easiest direction": "Routes of this height span the whole plane. On the corrected potential one of them has 2 moves, of 2.7 and 2.8 Å, and advances by (-5.5, 0.0) Å.", "barrier for exchange with a surface atom": "On the corrected potential the Ge atom that is pushed out ends 3.1 Å from where the adatom was."}, "sites_and_saddles_in_r²SCAN+rVV10": {"lowest site": {"place": "a long bridge (the lattice's own site)", "nearest_neighbours_A": "1 W at 2.43, 1 Ge at 2.46, 2 W at 2.60", "height_over_the_clean_slab's_outermost_atom_A": 1.31, "most_displaced_atom_of_the_slab": "Ge, by 0.52 Å", "adatom's_Bader_charge_e": -0.06, "adatom's_Hirshfeld_moment_muB": 0.0, "change_in_the_work_function_eV": -0.45, "atoms_around_the_adatom_A": "Mo 0.00 0.00 0.00; W -1.07 -1.51 -1.58; Ge 1.20 1.69 -1.33; W -1.76 1.18 -1.51; W 1.70 -1.27 -1.51; W -0.01 -0.02 -3.71"}, "saddle of the hop": {"energy_over_the_lowest_site_eV": 0.885, "place": "a short bridge", "nearest_neighbours_A": "1 W at 2.30, 1 Ge at 2.39", "height_over_the_clean_slab's_outermost_atom_A": 1.43, "most_displaced_atom_of_the_slab": "Ge, by 0.60 Å", "adatom's_Bader_charge_e": 0.09, "adatom's_Hirshfeld_moment_muB": 0.47, "cell's_moment_muB": 0.5, "change_in_the_work_function_eV": -0.46, "adatom's_rough_share_of_the_motion_along_the_path": 0.86, "atoms_around_the_adatom_A": "Mo 0.00 0.00 0.00; W -0.59 1.44 -1.69; Ge 0.43 -1.80 -1.51; W -2.21 -1.14 -1.62; W 2.10 1.38 -1.68; W 3.08 -1.17 -1.69; W -3.34 1.38 -1.71; W 1.21 0.09 -3.83; W -1.49 0.06 -3.87"}, "saddle of the exchange": {"energy_over_the_lowest_site_eV": 0.301, "nearest_neighbours_A": "1 Ge at 2.45, 1 W at 2.48, 2 W at 2.55", "height_over_the_clean_slab's_outermost_atom_A": 0.94, "most_displaced_atom_of_the_slab": "Ge, by 1.38 Å, with its neighbours 1 Mo at 2.45, 1 W at 2.47, 2 W at 2.57 Å", "adatom's_Bader_charge_e": -0.02, "adatom's_Hirshfeld_moment_muB": 0.55, "cell's_moment_muB": 0.77, "change_in_the_work_function_eV": -0.22, "adatom's_rough_share_of_the_motion_along_the_path": 0.31, "atoms_around_the_adatom_A": "Mo 0.00 0.00 0.00; Ge 1.41 2.00 -0.20; W -1.25 -1.76 -1.22; W -2.02 0.96 -1.21; W 1.58 -1.59 -1.21; W -0.17 -0.23 -3.28; W 3.58 1.07 -1.20; W -0.18 3.74 -1.20"}, "end of the exchange": {"energy_over_the_lowest_site_eV": -2.024, "nearest_neighbours_A": "1 Ge at 2.47, 1 W at 2.66, 2 W at 2.72, 1 W at 2.74, 2 W at 2.78, 3 W at 3.11", "height_over_the_clean_slab's_outermost_atom_A": -0.23, "most_displaced_atom_of_the_slab": "Ge, by 2.24 Å, with its neighbours 1 Mo at 2.47, 1 W at 2.52, 2 W at 2.87 Å", "place": "in the place of the atom that it pushed out", "adatom's_Bader_charge_e": 0.16, "adatom's_Hirshfeld_moment_muB": 0.0, "change_in_the_work_function_eV": 0.08, "atoms_around_the_adatom_A": "Mo 0.00 0.00 0.00; Ge 0.96 1.36 1.83; W -0.87 -1.23 -2.20; W 0.95 -2.55 -0.06; W -2.72 0.04 -0.06; W 0.96 1.36 -2.17; W 2.78 0.10 0.00; W -0.83 2.65 0.00; W -1.79 -2.53 -0.08; W -1.76 1.34 -2.18; W 1.85 -1.21 -2.18; W 1.94 2.75 -0.02"}, "other site 1": {"energy_over_the_lowest_site_eV": 0.016, "place": "a long bridge (the lattice's own site)", "nearest_neighbours_A": "2 W at 2.42", "height_over_the_clean_slab's_outermost_atom_A": 1.54, "most_displaced_atom_of_the_slab": "Ge, by 0.10 Å", "adatom's_Bader_charge_e": -0.02, "adatom's_Hirshfeld_moment_muB": 0.0, "change_in_the_work_function_eV": -0.57, "atoms_around_the_adatom_A": "Mo 0.00 0.00 0.00; W -1.00 -1.28 -1.79; W 0.87 1.37 -1.79; Ge 1.82 -1.28 -1.44; W -1.87 1.32 -1.78; W -0.01 0.01 -3.96"}, "rearranged structure": {"energy_over_the_lowest_site_eV": -2.202, "nearest_neighbours_A": "1 W at 2.64, 1 W at 2.68, 1 W at 2.72, 1 W at 2.73, 1 W at 2.75, 1 Ge at 2.79, 1 W at 3.09, 1 W at 3.13, 1 W at 3.16", "height_over_the_clean_slab's_outermost_atom_A": -0.27, "most_displaced_atom_of_the_slab": "W, by 2.68 Å, with its neighbours 1 Ge at 2.49, 1 W at 2.66, 1 W at 2.72, 1 Mo at 2.72, 1 W at 2.73, 1 W at 2.76, 1 W at 2.78, 2 W at 3.10, 1 W at 3.11 Å", "adatom's_Bader_charge_e": 0.15, "adatom's_Hirshfeld_moment_muB": 0.0, "change_in_the_work_function_eV": 0.08, "atoms_around_the_adatom_A": "Mo 0.00 0.00 0.00; W 0.87 1.27 -2.14; W -0.89 -1.34 -2.14; W 0.95 -2.55 0.03; W -2.73 -0.11 -0.04; W 2.75 -0.02 -0.04; Ge -0.87 2.64 0.26; W -1.84 1.24 -2.16; W 1.83 -1.32 -2.16; W 1.85 2.56 0.00; W -1.82 -2.66 0.04"}}, "clean_surface": {"work_function_eV": {"r²SCAN+rVV10": 4.72, "PBEsol": 4.71, "RPBE": 4.45}, "top_layer's_d_band_centre_from_the_Fermi_level_eV": {"r²SCAN+rVV10": {"W": -0.05}}}, "free_atom": {"moment_muB": {"r²SCAN+rVV10": 6.0, "PBEsol": 6.0, "RPBE": 6.0}}, "notes_on_the_results": {"doubts": ["The search met a structure in which the atom has gone beneath the surface, or displaced or reacted with its atoms, and which is 2.20 eV lower in r²SCAN+rVV10. So any barriers are those of a metastable adatom, and the barrier to that structure, which wasn't calculated, may be lower."]}, "run_times": ["r²SCAN+rVV10 relaxation of a bulk metal in the DFT code (1 atoms): 9 s on 8 vCPUs (AMD EPYC).", "r²SCAN+rVV10 relaxation of a clean slab (64 atoms): 473 s on 16 vCPUs (AMD EPYC).", "search for sites and paths on the learned potential PET-MAD-S v1.6.0 (65 atoms): 437 s on 8 vCPUs (AMD EPYC).", "r²SCAN+rVV10 single points that steer the search in the DFT code, 9 runs (65 atoms): 238 to 1,052 s each on 16 vCPUs (AMD EPYC, Intel Xeon).", "search for sites and paths on the learned potential PET-OMat-S v1.0.0, corrected to the DFT points so far, 3 runs (65 atoms): 333 to 559 s each on 8 vCPUs (AMD EPYC).", "r²SCAN+rVV10 points that settle a minimum, and its search for lower states, in the DFT code, 4 runs (65 atoms): 477 to 1,108 s each on 16 vCPUs (AMD EPYC, Intel Xeon, Intel Xeon Platinum 8488C).", "r²SCAN+rVV10 points that settle a saddle, and its search for lower states, in the DFT code, 3 runs (65 atoms): 498 to 1,372 s each on 16 vCPUs (AMD EPYC, Intel Xeon).", "r²SCAN+rVV10 single point of a clean slab, with the search for lower states, in the DFT code (64 atoms): 1,289 s on 16 vCPUs (Intel Xeon).", "r²SCAN+rVV10 states of a free atom in the DFT code (1 atoms): 25 s on 8 vCPUs (AMD EPYC).", "r²SCAN+rVV10 single points for the adatom's vibrations in the DFT code, 2 runs (65 atoms): 193 to 1,320 s each on 16 vCPUs (AMD EPYC, AMD EPYC 9755).", "PBEsol relaxation of a bulk metal in the DFT code (1 atoms): 8 s on 8 vCPUs (AMD EPYC).", "PBEsol relaxation of a clean slab, 2 runs (64 atoms): 38 to 388 s each on 16 vCPUs (AMD EPYC 9755).", "PBEsol single point of a clean slab, with the search for lower states, in the DFT code (64 atoms): 381 s on 16 vCPUs (Intel Xeon).", "PBEsol states of a free atom in the DFT code (1 atoms): 10 s on 8 vCPUs (AMD EPYC).", "PBEsol points that settle a minimum, and its search for lower states, in the DFT code, 2 runs (65 atoms): 520 to 653 s each on 16 vCPUs (Intel Xeon).", "PBEsol points that settle a saddle, and its search for lower states, in the DFT code, 3 runs (65 atoms): 694 to 736 s each on 16 vCPUs (Intel Xeon, Intel Xeon 6975P-C).", "RPBE relaxation of a bulk metal in the DFT code (1 atoms): 7 s on 8 vCPUs (AMD EPYC).", "RPBE relaxation of a clean slab, 2 runs (64 atoms): 22 to 757 s each on 16 vCPUs (AMD EPYC, Intel Xeon).", "RPBE single point of a clean slab, with the search for lower states, in the DFT code (64 atoms): 283 s on 16 vCPUs (AMD EPYC).", "RPBE states of a free atom in the DFT code (1 atoms): 9 s on 8 vCPUs (AMD EPYC).", "RPBE points that settle a minimum, and its search for lower states, in the DFT code, 2 runs (65 atoms): 259 to 343 s each on 16 vCPUs (AMD EPYC).", "RPBE points that settle a saddle, and its search for lower states, in the DFT code, 3 runs (65 atoms): 488 to 1,358 s each on 16 vCPUs (AMD EPYC, Intel Xeon)."]}